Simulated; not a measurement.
{"formula": "Sc2HfTi3N6", "space_group": "C2/m", "property": "relaxed structure and formation energy", "method": {"name": "r²SCAN", "program": "dft", "known_error": "On compounds other than oxides and halides in our tests, it missed measured formation enthalpies by 0.06 eV per atom and volumes by 1.6% on average. Its competing phases and elements may have used any of our builds. Put on one zero, their energies agreed within 0.13 meV per atom in nine of ten, but about one magnetic run in fifty ended in another state."}, "notes": ["A learned potential took the relaxation's first steps, and DFT finished it. No distortion of lower symmetry was looked for, except any that an order of spins or orbitals brings, so the crystal may be unstable against one.", "The values with spin–orbit coupling rest on a further run, with no atom moved. All the others leave it out.", "The hull is built from a list of measured and predicted phases of these elements, in the same method. Most of those were relaxed by a learned potential and then loosely by DFT, which in a few left the potential's cell as it was.", "In our tests the cohesive energies of 22 transition metals missed by 0.4 eV per atom on average, and a compound carries its elements' errors in proportion.", "The states at the Fermi level are averaged over about 0.1 eV.", "A label such as Ti1 counts that element's sites, in the structure's order.", "The formation energy is relative to hcp Sc (ferromagnetic in r²SCAN, unlike the real metal; the moments lower that metal by about 40 meV per Sc atom), hcp Hf, ω-Ti (lower in r²SCAN than its usual form) and N₂ molecules.", "Our list of phases has no other structure of this formula, so none was compared."], "structure": {"cell": {"a": 5.342, "b": 9.257, "c": 5.35, "beta": 109.44}, "sites": [["Sc", "4g", 0, 0.3333, 0], ["Hf", "2a", 0, 0, 0], ["Ti", "2d", 0, 0.5, 0.5], ["Ti", "4h", 0, 0.1703, 0.5], ["N", "4i", 0.2448, 0, 0.738], ["N", "8j", 0.2471, 0.3337, 0.7396]], "relaxed_in": "r²SCAN", "before_relaxation": {"source": "a calculated one from the Alexandria database", "space_group": "C2/m", "cell": {"a": 5.369, "b": 9.29, "c": 5.375, "beta": 109.5}, "sites": [["Sc", "4g", 0, 0.3333, 0], ["Hf", "2a", 0, 0, 0], ["Ti", "2d", 0, 0.5, 0.5], ["Ti", "4h", 0, 0.1701, 0.5], ["N", "4i", 0.2445, 0, 0.7386], ["N", "8j", 0.2473, 0.334, 0.7401]]}}, "values": {"formation_energy_eV_per_atom": -2.023, "energy_above_hull_meV_per_atom": 30, "cohesive_energy_eV_per_atom": 6.79, "band_gap_eV": 0.0, "states_at_fermi_level_per_eV_per_atom": 0.35, "unenhanced_sommerfeld_coefficient_mJ_per_K2_per_mol_of_atoms": 0.81, "density_g_per_cm3": 6.6, "volume_Å3_per_atom": 10.39, "magnetic_order": "none", "formation_energy_with_spin_orbit_eV_per_atom": -2.023, "band_gap_with_spin_orbit_eV": 0.0, "states_at_fermi_level_with_spin_orbit_per_eV_per_atom": 0.35, "dimensions_of_bonding": 3, "is_polar": false, "nearest_neighbours_Å": {"Ti–N": 2.13, "Hf–N": 2.21, "Sc–N": 2.21}, "neighbours": {"Sc": "6 N (4 at 2.21 and 2 at 2.22 Å), 6 Ti (2 at 3.07 and 4 at 3.09 Å), 3 Sc (2 at 3.08 and 1 at 3.09 Å) and 3 Hf at 3.08 Å [ScN₆ octahedron]", "Hf": "6 N at 2.21 Å, 6 Sc at 3.08 Å and 6 Ti (2 at 3.09 and 4 at 3.10 Å) [HfN₆ octahedron]", "Ti1": "6 N at 2.15 Å, 6 Ti (2 at 3.05 and 4 at 3.10 Å), 2 Hf at 3.09 Å and 4 Sc at 3.09 Å [TiN₆ octahedron]", "Ti2": "6 N (2 at 2.13, 2 at 2.15 and 2 at 2.17 Å), 6 Ti (3 at 3.05, 2 at 3.10 and 1 at 3.15 Å), 4 Sc (2 at 3.07 and 2 at 3.09 Å) and 2 Hf at 3.10 Å [TiN₆ octahedron]", "N1": "3 Ti (1 at 2.15 and 2 at 2.17 Å), 1 Hf at 2.21 Å and 2 Sc at 2.22 Å", "N2": "3 Ti (1 at 2.13 and 2 at 2.15 Å), 1 Hf at 2.21 Å and 2 Sc at 2.21 Å"}, "lowest_mixture_of_other_formulas": [{"formula": "TiN", "space_group": "Fm-3m", "share_of_atoms": 0.5, "formation_energy_eV_per_atom": -1.943, "structure_is_from": "the Materials Project"}, {"formula": "Sc5Hf3N8", "space_group": "R-3m", "share_of_atoms": 0.333, "formation_energy_eV_per_atom": -2.153, "structure_is_from": "Alexandria"}, {"formula": "Sc3HfN4", "space_group": "Cmmm", "share_of_atoms": 0.167, "formation_energy_eV_per_atom": -2.183, "structure_is_from": "Alexandria"}], "energy_above_that_mixture_meV_per_atom": 30}, "notes_on_the_results": {"notes": ["Through its 6 N, Sc shares edges with 3 Sc, 3 Hf and 6 Ti, and corners with 6 Ti. Through its 6 N, Hf shares edges with 6 Sc and 6 Ti, and corners with 6 Ti. Through its 6 N, each Ti shares edges with 4 Sc, 2 Hf and 6 Ti, and corners with 4 Sc and 2 Hf.", "No lower state came from starting with parallel or opposed spins."]}, "run_times": {"relaxation_and_ground_state": ["The learned potential PET-MAD, first guess at the structure, which DFT may not use (12 atoms): 13 s on 4 vCPUs (AMD EPYC).", "r²SCAN single point, 4 runs (12 atoms): from 13 s (256 k-points, light settings) to 16 s (84 k-points, spin-polarised) on 4 vCPUs (AMD EPYC), summing to 57 s.", "r²SCAN single point, 9 runs: from 8 s to 18 s (both of those: 12 atoms, 256 k-points, spin-polarised, light settings) on 16 vCPUs (AMD EPYC), summing to 1.9 min.", "r²SCAN relaxation, 2 runs (12 atoms, 5 steps): 12 s (288 k-points) and 18 s (9×9×9 k-mesh) on 16 vCPUs (AMD EPYC).", "r²SCAN single point with band energies (12 atoms, 360 k-points, bands at 476 k-points): 23 s on 16 vCPUs (AMD EPYC).", "r²SCAN single point with density of states (12 atoms, 180 k-points, 1,440-point k-mesh for the density of states): 11 s on 16 vCPUs (AMD EPYC).", "r²SCAN+SOC single point with density of states (12 atoms, 180 k-points, 1,440-point k-mesh for the density of states): 45 s on 16 vCPUs (AMD EPYC).", "Together these used 64 vCPU-minutes."]}}